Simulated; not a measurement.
{"formula": "Ta6Cr5Al", "space_group": "Immm", "property": "orbital make-up of the electronic states", "method": {"name": "r²SCAN, with Löwdin's projections of the states", "program": "our DFT code", "known_error": "In our tests on 61 crystals, our DFT code and VASP agreed within 0.05 eV on a centre and 1 point on a share nine times in ten, but another choice of orbitals often changes a share by 10 to 60% of itself, and typically moves a centre by 0.1 eV, or by 0.3 for an early metal's d and 0.7 for a metal's p."}, "notes": ["Our DFT code projects the states on free atoms' orbitals, made orthogonal by Löwdin's method, and our own script averages over energy, so counts and shares are approximate.", "A shell's centre is the mean energy of the middle 80% of its filled states, over all its element's atoms, and its marks are the means around their 10% and 90% points. Its count includes its share of the bonds, so a formally empty shell has one too.", "Energies are from the Fermi level, and states are counted down to −17 eV. A shell may have gaps between its marks, so its centre is a mean and needn't be a level. Weight in a distant band can pull a mark far out, and the centre too.", "Densities of states are of both spins, and are converged to about 5%, except beside narrow peaks and in dips. Those at the Fermi level are averaged over about 0.1 eV, so beside a steep edge they take in its tail.", "The rest of the states lies in shells that aren't named, such as most elements' outer s, or in no orbital, as between the atoms. Most metals' empty p shells aren't projected on, so their neighbours' counts and shares take in part of that weight.", "These states are calculated without spin–orbit coupling, which would split Ta 5d.", "The remaining notes are on the crystal's structure and ground state.", "r²SCAN puts the magnetic metals Cr, Fe and Co too low in energy beside many of their compounds, so one that has been made can seem unstable, most of all where that element is among its competing phases."], "caution": "The crystal's structure or ground state is in some doubt; see the notes after the results.", "structure": {"cell": {"a": 4.367, "b": 6.231, "c": 13.2}, "sites": [["Ta", "4g", 0, 0.2384, 0], ["Ta", "8l", 0, 0.2546, 0.3301], ["Cr", "2b", 0, 0.5, 0.5], ["Cr", "4i", 0, 0, 0.168], ["Cr", "4j", 0.5, 0, 0.3399], ["Al", "2c", 0.5, 0.5, 0]], "relaxed_in": "r²SCAN", "starting_structure": "a guess, made by putting other elements into a known structure and scaling its cell"}, "values": {"filled_shells": {"Ta 5d": {"electrons_per_atom": 4.0, "centre_eV": -2.14, "lower_mark_eV": -4.1, "upper_mark_eV": -0.6}, "Cr 3d": {"electrons_per_atom": 5.2, "centre_eV": -1.39, "lower_mark_eV": -3.3, "upper_mark_eV": -0.3}, "Al 3p": {"electrons_per_atom": 2.4, "centre_eV": -3.1, "lower_mark_eV": -5.6, "upper_mark_eV": -0.7}}, "states_at_the_fermi_level_per_eV_per_atom": 0.78, "mean_states_per_eV_per_atom_in_ranges_from_the_fermi_level": {"−1.5 to 0 eV": 1.51, "−0.3 to 0 eV": 1.09, "0 to 0.3 eV": 0.61, "0 to 1.5 eV": 0.45}, "shares_at_the_fermi_level_percent": {"Cr 3d": 55, "Ta 5d": 26, "Al 3p": 3, "the rest": 16}, "states_at_the_fermi_level_per_eV_per_atom_of_its_element": {"Ta 5d": 0.41, "Cr 3d": 1.02, "Al 3p": 0.31}}, "ground_state": {"method": "r²SCAN", "program": "our DFT code", "energy_above_hull_meV_per_atom": 119, "magnetic_order": "antiferromagnetic", "kind_of_order_is_decided_in_this_method": false}, "notes_on_the_results": {"notes": ["Within 1.5 eV of the Fermi level the density of states, per eV and atom and averaged over about 0.1 eV, is highest (1.72) at −0.65 eV. It stays above half of that from −2.18 to −0.03 eV, which reaches beyond those 1.5 eV. Within 1.5 eV of the Fermi level it is lowest (0.30) at +0.65 eV.", "The remaining notes are on the crystal's structure and ground state.", "The magnetic order is undecided, since the lowest states are too close to rank with confidence. DFT often gives a metal weak moments that the real one lacks, so this one's may not be real."]}, "run_times": {"this_property": ["Our DFT code, r²SCAN single point with density of states (24 atoms, 144 k-points, 825-point k-mesh for the density of states, spin-polarised): 2.2 min on 16 vCPUs (AMD EPYC)."]}}